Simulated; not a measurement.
{"formula": "MgRhB", "space_group": "P6_222", "property": "electric field gradients and quadrupole couplings", "method": {"name": "r²SCAN", "program": "dft", "known_error": "In our tests on 74 crystals, 83 quadrupole couplings of various elements lay typically 10% from the measured ones, and within 25% four times in five, though small ones can be far off."}, "notes": ["The gradients are for atoms at rest. Vzz is the tensor's principal value of largest size. A coupling is the size of eQVzz/h, for the isotope's tabulated quadrupole moment Q (Stone, IAEA, INDC(NDS)-0833, 2021). A site's number counts its element's sites in the structure's order."], "caution": "Some of these results are doubtful; see the notes after them.", "structure": {"cell": {"a": 5.234, "c": 9.416}, "sites": [["Mg", "3a", 0, 0, 0], ["Mg", "3d", 0.5, 0, 0.5], ["Rh", "6f", 0.5, 0, 0.2141], ["B", "6i", 0.4006, 0.8012, 0]], "relaxed_in": "r²SCAN", "starting_structure": "a calculated one from the Open Quantum Materials Database"}, "values": {"sites": {"Mg1": {"Vzz_1e21_V_per_m2": -1.93, "asymmetry": 0.11, "isotope": "25Mg", "quadrupole_coupling_size_MHz": 9.31, "highest_NQR_line_MHz": 2.78}, "Mg2": {"Vzz_1e21_V_per_m2": 1.98, "asymmetry": 0.13, "isotope": "25Mg", "quadrupole_coupling_size_MHz": 9.51, "highest_NQR_line_MHz": 2.84}, "Rh": {"Vzz_1e21_V_per_m2": 5.69, "asymmetry": 0.19}, "B": {"Vzz_1e21_V_per_m2": 1.3, "asymmetry": 0.06, "Vzz_axis": "at 90° to its shortest bond (to B)", "isotope": "11B", "quadrupole_coupling_size_MHz": 1.27, "highest_NQR_line_MHz": 0.637}}}, "ground_state": {"method": "r²SCAN", "program": "dft", "energy_above_hull_meV_per_atom": 0, "magnetic_order": "none"}, "notes_on_the_results": {"notes": ["Among the atoms of B, Vzz lies along 6 different directions.", "By Löwdin's projections, B's p orbital along the axis of Vzz holds 0.88 electrons, and the two across it 0.98 each on average. These counts move charge from anions to cations, so they compare only between sites with like neighbours, and to about 0.03 electron. In our tests an imbalance of under 0.2 electron followed the gradient poorly.", "At Mg1, Mg2 and Rh, a coarser mesh of k-points may change the gradient by up to a quarter, or by 0.04 × 10²¹ V/m² where it is small."]}, "run_times": {"this_property": ["r²SCAN single point with electric field gradients, 2 runs (18 atoms): 12 s (600 k-points) and 17 s (1,008 k-points) on 16 vCPUs (AMD EPYC).", "r²SCAN single point (18 atoms, 600 k-points): 16 s on 16 vCPUs (AMD EPYC).", "Together these used 12 vCPU-minutes."]}}